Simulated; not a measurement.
{"material": "amorphous Sb₂₇As₁₇Te₅₀Se₆", "nominal_atomic_percent": {"As": 17.0, "Sb": 27.0, "Se": 6.0, "Te": 50.0}, "how_its_cells_were_made": "A learned potential (a NEP) cooled 6 melts of about 100 atoms (starting temperature 1200 K) at 0.7 K/ps, under 0.3 GPa, and another, PET-MAD, annealed them. VASP, in r²SCAN+rVV10 without spin, then relaxed each glass's atoms and volume at 0 K. The melts were cooled under a load, which was chosen to bring six trial glasses near their measured densities. So fast a quench leaves more disorder than a real glass has, and the composition may really crystallise or unmix.", "cell": "Number 4 of 6. One cell's values scatter about the glass's.", "atoms_in_the_cell": {"As": 17, "Sb": 27, "Se": 6, "Te": 50}, "structure": {"method": "A learned potential's quench, last relaxed in r²SCAN+rVV10 by our DFT code.", "cubic_cell_side_angstrom": 14.938, "positions_angstrom": {"As": [[1.12, 13.76, 9.92], [1.47, 1.28, 9.98], [9.2, 1.48, 0.27], [4.04, 10.55, 0.15], [6.65, 4.09, 5.28], [10.08, 14.13, 12.14], [6.91, 1.08, 12.52], [3.86, 1.39, 10.58], [5.46, 2.0, 4.59], [8.1, 3.05, 13.56], [8.61, 0.67, 10.73], [0.38, 1.69, 12.16], [11.06, 1.03, 13.58], [12.74, 1.65, 5.33], [0.2, 14.08, 12.28], [7.97, 14.52, 14.22], [6.38, 11.5, 0.19]], "Sb": [[12.48, 5.45, 8.99], [1.7, 7.24, 13.86], [6.52, 13.2, 3.37], [3.69, 13.6, 10.79], [9.31, 10.29, 12.23], [1.3, 8.84, 2.8], [13.03, 12.0, 9.66], [7.66, 14.53, 7.26], [6.2, 4.87, 9.25], [10.71, 8.85, 8.38], [4.89, 9.84, 11.31], [2.9, 1.79, 13.07], [6.41, 10.64, 8.03], [10.61, 2.3, 6.87], [8.5, 6.64, 11.97], [14.17, 4.92, 2.12], [14.62, 4.48, 5.07], [4.79, 1.49, 7.19], [2.61, 3.61, 1.02], [12.46, 7.76, 14.67], [9.91, 9.8, 1.74], [13.67, 8.41, 5.68], [9.6, 7.34, 4.54], [11.59, 13.02, 3.92], [0.49, 0.63, 3.36], [6.28, 5.7, 1.96], [0.67, 2.83, 7.8]], "Se": [[8.16, 4.53, 3.44], [8.75, 5.03, 9.9], [6.85, 2.46, 8.52], [10.23, 14.75, 7.5], [7.36, 13.7, 9.77], [7.52, 8.62, 10.63]], "Te": [[12.41, 2.62, 9.01], [4.73, 8.31, 13.7], [11.61, 3.86, 1.47], [10.3, 3.11, 12.09], [5.55, 4.72, 12.05], [8.13, 9.01, 14.63], [7.71, 0.74, 4.13], [13.15, 14.21, 0.2], [4.71, 5.64, 4.29], [2.78, 4.56, 12.05], [12.37, 14.5, 10.81], [13.56, 10.67, 12.12], [2.35, 9.52, 7.14], [14.04, 5.69, 13.69], [12.05, 5.55, 6.18], [5.68, 14.21, 0.64], [6.35, 12.04, 12.57], [7.82, 12.01, 5.96], [1.28, 6.8, 5.49], [3.39, 7.73, 9.16], [13.46, 14.33, 6.52], [11.59, 11.51, 13.9], [0.34, 10.75, 4.88], [13.26, 7.55, 2.57], [2.13, 10.84, 11.8], [2.63, 13.6, 13.49], [9.62, 12.64, 1.8], [0.3, 5.19, 9.38], [10.89, 9.76, 5.61], [3.91, 13.49, 4.56], [4.09, 9.9, 2.64], [2.88, 6.38, 1.52], [14.71, 1.62, 0.63], [0.71, 9.74, 0.1], [10.22, 6.12, 0.64], [3.86, 11.82, 7.87], [2.67, 14.2, 2.19], [1.29, 14.63, 6.19], [5.4, 3.15, 0.92], [1.25, 8.32, 10.84], [11.02, 7.98, 11.67], [3.33, 3.92, 7.44], [13.57, 8.81, 8.52], [10.29, 11.48, 9.33], [8.05, 6.96, 6.9], [7.68, 9.0, 3.32], [5.7, 8.34, 6.45], [13.95, 12.6, 2.35], [11.31, 0.8, 3.29], [2.13, 2.98, 3.8]]}}, "density": {"method": "The volume that VASP's r²SCAN+rVV10 gave after the learned potential's quench.", "known_error": "It was about 4% under the measured density in 32 chalcogenide glasses and films.", "g_per_cm3": 5.69}, "thermal_conductivity": {"method": "Calculated by the harmonic theory of Allen and Feldman, in r²SCAN+rVV10 without spin, by our plane-wave PAW DFT code. That relaxed the cell's atoms again at its volume, to 0.003 eV/Å, and found its force constants by perturbation theory, at 300 eV and Γ. They were interpolated to 4×4×4 wavevectors, with the long-ranged forces of the Born charges. A mode's diffusivity sums its couplings to the others by the heat flux, and we gave that sum's delta function a Gaussian's standard deviation of 0.28 meV, which is four spacings of the lower half of the modes. The modes have Bose–Einstein statistics, and the structure is frozen at every temperature. Anharmonicity, the long free paths of sound waves, any electrons' heat and a film's interfaces are left out.", "known_error": "It usually reads low, and it failed its check on changes. For about 35 chalcogenide glasses and films at room temperature, it gave a median of about 0.75 of the measured value, and 0.6 to 1.15 for eight in ten. Most bulk selenides read about 0.7, as did Ge₂Sb₂Te₅, the best-measured film, while one laboratory's films and two Te-rich glasses mostly read high. It followed the changes among bulk Ge–Ga–Se glasses, but among like tellurides it did worse than assuming none. Other temperatures are unchecked, and many such glasses soften or crystallise below 600 K.", "cautions": ["Some of these results are doubtful; see the notes after them."], "at_300_k_w_per_m_k": 0.154, "along_x_y_and_z_at_300_k_w_per_m_k": [0.149, 0.143, 0.17], "by_temperature_w_per_m_k": {"100 K": 0.145, "150 K": 0.151, "200 K": 0.153, "250 K": 0.154, "300 K": 0.154, "400 K": 0.155, "500 K": 0.155, "600 K": 0.155}, "notes_on_the_results": {"cautions": ["In this cell, some interpolated modes away from Γ are imaginary, and are left out."]}}, "dielectric_response": {"method": "Perturbation theory in r²SCAN+rVV10 by our DFT code, on one shifted k-point, with the ions' part from the harmonic modes at Γ. One soft mode can dominate that part in a cell.", "known_error": "These weren't checked against measurements, and defect levels in a quenched cell's gap can inflate them. In 99 chalcogenide cells the electronic constant was a median 6% above that of a method in VASP, and the static one 9%. In this cell, the program warned that the k-points may be too few for this response.", "electronic_dielectric_constant": 18.8, "static_dielectric_constant": 42.5, "mean_born_charges_e": {"As": 0.47, "Sb": 3.1, "Se": -2.6, "Te": -1.52}}, "run_times": ["r²SCAN+rVV10 relaxation, perturbation theory with a field and Allen–Feldman sums in our DFT code (100 atoms): 3,043 s on 16 vCPUs (AMD EPYC)."]}